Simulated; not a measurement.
{"formula": "CaMgZn10", "space_group": "Pmmm", "property": "electric field gradients and quadrupole couplings", "method": {"name": "r²SCAN", "program": "dft", "known_error": "In our tests on 74 crystals, 83 quadrupole couplings of various elements lay typically 10% from the measured ones, and within 25% four times in five, though small ones can be far off."}, "notes": ["The gradients are for atoms at rest. Vzz is the tensor's principal value of largest size. A coupling is the size of eQVzz/h, for the isotope's tabulated quadrupole moment Q (Stone, IAEA, INDC(NDS)-0833, 2021). A site's number counts its element's sites in the structure's order."], "caution": "Some of these results are doubtful; see the notes after them.", "structure": {"cell": {"a": 4.197, "b": 5.182, "c": 9.089}, "sites": [["Ca", "1a", 0, 0, 0], ["Mg", "1g", 0, 0.5, 0.5], ["Zn", "1d", 0.5, 0, 0.5], ["Zn", "1f", 0.5, 0.5, 0], ["Zn", "2q", 0, 0, 0.3437], ["Zn", "2r", 0, 0.5, 0.1817], ["Zn", "4v", 0.5, 0.247, 0.2477]], "relaxed_in": "r²SCAN", "starting_structure": "a calculated one from the Alexandria database"}, "values": {"sites": {"Ca": {"Vzz_1e21_V_per_m2": 0.64, "asymmetry": 0.24, "isotope": "43Ca", "quadrupole_coupling_size_MHz": 0.629, "highest_NQR_line_MHz": 0.134}, "Mg": {"Vzz_1e21_V_per_m2": 0.93, "asymmetry": 0.14, "isotope": "25Mg", "quadrupole_coupling_size_MHz": 4.49, "highest_NQR_line_MHz": 1.34}, "Zn1": {"Vzz_1e21_V_per_m2": 5.32, "asymmetry": 0.24, "Vzz_axis": "along b", "isotope": "67Zn", "quadrupole_coupling_size_MHz": 15.7, "highest_NQR_line_MHz": 4.66}, "Zn2": {"Vzz_1e21_V_per_m2": -0.72, "asymmetry": 0.41, "Vzz_axis": "along b", "isotope": "67Zn", "quadrupole_coupling_size_MHz": 2.13, "highest_NQR_line_MHz": 0.619}, "Zn3": {"Vzz_1e21_V_per_m2": -2.93, "asymmetry": 0.73, "Vzz_axis": "along a", "isotope": "67Zn", "quadrupole_coupling_size_MHz": 8.63, "highest_NQR_line_MHz": 2.39}, "Zn4": {"Vzz_1e21_V_per_m2": -3.81, "asymmetry": 0.48, "Vzz_axis": "along a", "isotope": "67Zn", "quadrupole_coupling_size_MHz": 11.2, "highest_NQR_line_MHz": 3.23}, "Zn5": {"Vzz_1e21_V_per_m2": 1.96, "asymmetry": 0.51, "Vzz_axis": "at 90° to its shortest bond (to Zn)", "isotope": "67Zn", "quadrupole_coupling_size_MHz": 5.77, "highest_NQR_line_MHz": 1.66}}}, "ground_state": {"method": "r²SCAN", "program": "dft", "energy_above_hull_meV_per_atom": 62, "magnetic_order": "none"}, "notes_on_the_results": {"notes": ["At Zn2, a coarser mesh of k-points changes the gradient by 14%.", "At Ca and Mg, a coarser mesh of k-points may change the gradient by up to a quarter, or by 0.04 × 10²¹ V/m² where it is small."]}, "run_times": {"this_property": ["r²SCAN single point with electric field gradients (12 atoms, 936 k-points): 18 s on 16 vCPUs (AMD EPYC).", "r²SCAN single point with electric field gradients (12 atoms, 448 k-points): 35 s on 4 vCPUs (AMD EPYC).", "Together these used 7.1 vCPU-minutes."]}}